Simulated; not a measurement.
{"formula": "PdAuAl", "space_group": "Cmcm", "property": "relaxed structure and formation energy", "method": {"name": "r²SCAN", "program": "dft", "known_error": "On alloys and other crystals with few anions or none in our tests, it missed measured formation enthalpies by 0.05 eV per atom and volumes by 1.5% on average. Its competing phases and elements may have used any of our builds. Put on one zero, their energies agreed within 0.13 meV per atom in nine of ten, but about one magnetic run in fifty ended in another state."}, "notes": ["A learned potential took the relaxation's first steps, and DFT finished it. No distortion of lower symmetry was looked for, except any that an order of spins or orbitals brings, so the crystal may be unstable against one.", "The values with spin–orbit coupling rest on a further run, with no atom moved. All the others leave it out.", "The hull is built from a list of measured and predicted phases of these elements, in the same method. Most of those were relaxed by a learned potential and then loosely by DFT, which in a few left the potential's cell as it was.", "In our tests the cohesive energies of 22 transition metals missed by 0.4 eV per atom on average, and a compound carries its elements' errors in proportion.", "The states at the Fermi level are averaged over about 0.1 eV.", "The formation energy is relative to fcc Pd (ferromagnetic in r²SCAN, unlike the real metal; the moments lower that metal by about 10 meV per Pd atom), fcc Au and fcc Al."], "structure": {"cell": {"a": 4.338, "b": 9.723, "c": 4.356}, "sites": [["Pd", "4c", 0, 0.105, 0.25], ["Au", "4c", 0, 0.4038, 0.25], ["Al", "4c", 0, 0.7511, 0.25]], "relaxed_in": "r²SCAN", "before_relaxation": {"source": "a calculated one from the Alexandria database", "space_group": "Cmcm", "cell": {"a": 4.385, "b": 9.793, "c": 4.395}, "sites": [["Pd", "4c", 0, 0.1053, 0.25], ["Au", "4c", 0, 0.4038, 0.25], ["Al", "4c", 0, 0.7513, 0.25]]}}, "values": {"formation_energy_eV_per_atom": -0.583, "energy_above_hull_meV_per_atom": 39, "cohesive_energy_eV_per_atom": 4.29, "band_gap_eV": 0.0, "states_at_fermi_level_per_eV_per_atom": 0.27, "unenhanced_sommerfeld_coefficient_mJ_per_K2_per_mol_of_atoms": 0.63, "density_g_per_cm3": 11.94, "volume_Å3_per_atom": 15.31, "magnetic_order": "none", "formation_energy_with_spin_orbit_eV_per_atom": -0.592, "band_gap_with_spin_orbit_eV": 0.0, "states_at_fermi_level_with_spin_orbit_per_eV_per_atom": 0.27, "dimensions_of_bonding": 3, "is_polar": false, "nearest_neighbours_Å": {"Pd–Al": 2.59, "Au–Al": 2.63}, "neighbours": {"Pd": "4 Al at 2.59 Å, 7 Au (1 at 2.90, 2 at 2.92 and 4 at 3.07 Å) and 2 Pd at 2.99 Å", "Au": "4 Al (2 at 2.63 and 2 at 2.65 Å), 2 Au at 2.87 Å and 7 Pd (1 at 2.90, 2 at 2.92 and 4 at 3.07 Å)", "Al": "4 Pd at 2.59 Å and 4 Au (2 at 2.63 and 2 at 2.65 Å)"}, "shortest_distances_of_other_pairs_Å": {"Al–Al": 3.07}, "lowest_mixture_of_other_formulas": [{"formula": "PdAl", "space_group": "P2_13", "share_of_atoms": 0.667, "formation_energy_eV_per_atom": -0.926, "structure_is_from": "the Materials Project"}, {"formula": "Au", "share_of_atoms": 0.333}], "energy_above_that_mixture_meV_per_atom": 34}, "notes_on_the_results": {"notes": ["The crystal lies 39 meV per atom above another structure of this formula, one built by analogy with a form of PdAuGa, in space group P-62m. That structure has a formation energy of −0.622 eV per atom and 15.4 Å³ per atom, and is listed with 9 atoms in its primitive cell. On its own mesh of k-points, that structure's gap is zero in r²SCAN.", "The relaxed crystal is itself among the listed phases, one from Alexandria.", "No lower state came from starting with parallel spins."]}, "run_times": {"relaxation_and_ground_state": ["The learned potential PET-MAD, first guess at the structure, which DFT may not use (6 atoms): 11 s on 4 vCPUs (AMD EPYC).", "r²SCAN single point, 5 runs (6 atoms): from 10 s (120 k-points, spin-polarised) to 28 s (420 k-points, spin-polarised, light settings) on 4 vCPUs (Intel Xeon), summing to 80 s.", "r²SCAN relaxation (6 atoms, 420 k-points, 5 steps): 44 s on 4 vCPUs (Intel Xeon).", "r²SCAN single point with band energies (6 atoms, 480 k-points, bands at 382 k-points): 7 s on 16 vCPUs (AMD EPYC).", "r²SCAN single point with density of states (6 atoms, 300 k-points, 2,400-point k-mesh for the density of states): 29 s on 4 vCPUs (Intel Xeon).", "r²SCAN+SOC single point with density of states (6 atoms, 300 k-points, 2,400-point k-mesh for the density of states): 18 s on 16 vCPUs (AMD EPYC).", "Together these used 18 vCPU-minutes."]}}